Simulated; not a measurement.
{"material": "amorphous SiO₂/largely crystalline HfO₂ with an oxide layer of 75% Th and 25% Al", "family": "dipole layers between amorphous silica and largely crystalline hafnia", "design": {"dopant": "Th", "codopant": "Al", "share": 25}, "added_cations_1e14_per_cm2": {"Al": 1.81, "Th": 5.44}, "method": "Learned potentials made this structure. NEP89 quenched the two films, and PET-MAD relaxed them, and then, with every mass set to 25 u, melted the middle of the stack at 5000 K, held it at 3200 K for 4.5 ps, cooled it to 1400 K in 9 ps and then to 100 K, and relaxed it. r²SCAN at 500 eV (PAW, Γ point, dipole correction) then relaxed it for up to 12 steps, towards 0.12 eV/Å. Atoms tagged 0 stayed where the potentials put them, and those tagged 2 moved as one body. The undoped stacks' and crystalline oxides' values were calculated beforehand in the DFT code, with the same PAW files. A threshold shift is the vacuum step of a blank, which is the same stack with a layer of HfO₂, less this stack's.", "check_against_measurements": "This method missed its check: for six elements, differences between mean shifts were 0.32 V off, where 0.25 was allowed and predicting no change gives 0.44. That supports a large change's direction, and not its size. The other quantities are unchecked. Measured with Al alone, in other stacks: +40 mV for each 10¹⁴/cm² (Suarez-Segovia et al., IEEE Electron Device Letters), and +0.12 V for 0.56 nm of its oxide (Zheng et al., IEEE Transactions on Electron Devices, 2022). No measured shift was compared for Th.", "limits": "There is no silicon channel, gate metal or fixed charge, and the layer was put at the interface by hand. The potentials have no explicit long-range electrostatics. PET-MAD's energies favour large dipoles more than r²SCAN's do, so it probably exaggerates differences between layers. The slab's free faces can set its gap. The melt's height is fixed by an assumed volume for each oxide, which the added thickness mostly repeats.", "note": "This is one small glass. Its step scatters from glass to glass by 0.6 to 1.2 V, depending on the layer, so only the mean of many is a prediction. A state's shares are as the DFT code divides it among the atoms, and another division would give other shares.", "zero_of_the_shifts": "The blank only adds HfO₂ to HfO₂, which should shift nothing, yet its vacuum step lies 0.26 ± 0.05 V from that of the stack with no layer, for an unknown cause. So the zero of these shifts is unsure by about that much, and those from the blank were mostly more negative than the measured ones. This layer's mean shift is negative from the blank and positive from the stack with no layer, so the calculation doesn't show which way it moves a threshold.", "threshold_shift_of_all_cells_V": {"mean": -0.252, "standard_error": 0.064, "cells": 127, "mean_from_the_stack_with_no_layer": 0.019}, "r2SCAN": {"vacuum_step_hafnia_less_silica_eV": -1.045, "slab_gap_eV": 3.817, "highest_filled_state_shares": {"Si": 0.04, "O": 0.96, "Hf": 0.0, "Th": 0.0, "Al": 0.0}, "lowest_empty_state_shares": {"Si": 0.0, "O": 0.41, "Hf": 0.58, "Th": 0.01, "Al": 0.0}, "threshold_shift_V": -0.203, "largest_force_left_eV_per_angstrom": 0.057, "dopants": {"Al": {"effective_coordination_number": 3.89, "oxygen_bond_angstrom": 1.772, "share_of_its_oxygens_on_Si": 0.62, "share_of_its_oxygens_on_Hf": 0.25}, "Th": {"effective_coordination_number": 5.56, "oxygen_bond_angstrom": 2.334, "share_of_its_oxygens_on_Si": 0.42, "share_of_its_oxygens_on_Hf": 0.58}}, "Si_O_Si_bridges": 39, "oxygens_on_one_Si": 17, "O_O_bonds": 0}, "structure_from_the_learned_potentials": {"cell_angstrom": [10.5, 10.5, 29.0], "elements": "Si O O O O O O Si O Si O O Si O Si Si O O O O O O O Si O Si Si Si O Si O O Si O Si O O O Si Si O O O O O O Si Si O O O O O O Si Si O O O O O Si Si O O O O Si O Si O Si Hf O O Hf O O Hf Hf Hf O O Hf O O Hf O O O O O O Hf Hf O O Hf O O O O O O O O Hf O O Hf O O Hf Hf O O Hf O O O O O O Hf O Hf O O O Hf O O O Hf Hf Hf Hf O O O O O Hf Hf O Th O O Al Th Th O O O Th O O Th Al O O O O Th O O O", "tags": "11101010101011101001100101010110001111101001011000011100110100110100000121111222111222112121221211121112111222122122121122212111121221212121222211111111111111111111111", "positions_angstrom": [[6.01, 4.631, 14.103], [4.457, 9.334, 13.092], [2.714, 7.735, 16.332], [4.388, 4.452, 5.891], [0.743, 6.682, 15.319], [7.135, 4.186, 5.824], [0.793, 2.439, 9.049], [8.097, 5.47, 6.199], [6.78, 2.073, 11.943], [2.338, 1.19, 5.635], [6.483, 1.433, 9.614], [5.652, 2.505, 7.268], [5.777, 7.346, 9.45], [7.308, 6.436, 9.695], [8.39, 8.422, 13.242], [0.326, 8.301, 8.26], [7.912, 6.973, 13.878], [5.387, 7.601, 7.868], [7.51, 8.94, 6.802], [5.477, 0.604, 14.716], [3.02, 5.143, 15.43], [2.685, 3.723, 7.603], [7.8, 0.941, 7.392], [0.227, 1.819, 10.446], [9.202, 10.196, 5.246], [7.613, 2.256, 10.606], [0.176, 9.542, 5.578], [2.401, 6.602, 15.197], [9.549, 5.746, 5.498], [1.985, 9.66, 10.561], [8.697, 8.085, 11.64], [5.148, 8.707, 5.607], [6.307, 1.23, 8.04], [0.181, 9.492, 7.192], [2.895, 8.827, 13.269], [2.922, 2.545, 12.962], [9.37, 8.155, 9.093], [4.792, 6.553, 10.431], [7.401, 4.934, 8.908], [5.132, 10.328, 5.863], [7.523, 4.028, 14.127], [1.743, 5.409, 5.663], [5.978, 4.854, 8.105], [0.492, 4.846, 13.259], [0.517, 6.892, 7.47], [3.427, 2.062, 9.388], [4.449, 5.177, 11.409], [0.481, 6.482, 5.896], [0.49, 7.967, 5.11], [2.345, 2.781, 5.178], [3.814, 0.568, 5.318], [6.688, 8.64, 9.951], [3.469, 10.272, 10.538], [9.086, 1.625, 10.446], [2.765, 4.144, 6.033], [6.256, 7.944, 6.538], [7.755, 3.766, 9.917], [2.888, 5.076, 11.73], [8.501, 5.274, 7.775], [2.232, 9.887, 14.333], [6.557, 0.323, 5.2], [7.849, 10.387, 6.131], [5.717, 9.583, 14.131], [1.491, 8.658, 9.324], [1.267, 0.123, 5.006], [0.651, 2.823, 11.59], [5.297, 0.058, 7.489], [2.272, 2.344, 8.348], [1.971, 1.234, 7.219], [5.749, 4.013, 6.714], [7.004, 6.656, 5.919], [8.184, 7.959, 10.142], [9.944, 2.177, 23.559], [7.03, 9.053, 18.35], [9.722, 4.055, 20.086], [0.469, 5.706, 19.821], [1.041, 2.311, 18.334], [3.546, 3.926, 23.986], [2.103, 7.425, 22.464], [4.694, 5.674, 23.552], [2.936, 2.14, 19.246], [8.318, 7.175, 16.43], [9.638, 9.078, 17.969], [9.942, 5.676, 23.568], [5.944, 5.675, 21.967], [5.986, 0.424, 23.933], [0.011, 2.183, 20.059], [1.866, 3.623, 20.339], [8.794, 7.428, 23.994], [0.859, 2.973, 15.242], [8.797, 0.433, 23.994], [1.822, 0.668, 20.297], [8.795, 3.925, 23.989], [4.692, 9.172, 23.558], [8.343, 0.148, 18.379], [0.693, 9.17, 21.982], [7.068, 3.826, 20.188], [8.324, 4.204, 18.464], [5.83, 8.495, 15.3], [0.737, 3.928, 23.932], [4.424, 7.905, 19.511], [5.913, 5.672, 15.388], [6.279, 3.503, 17.499], [3.221, 9.173, 22.17], [8.893, 2.18, 18.605], [9.82, 7.479, 19.982], [0.518, 9.145, 19.82], [8.473, 2.178, 22.17], [0.737, 0.426, 23.932], [7.359, 7.427, 22.461], [0.836, 0.316, 10.641], [3.545, 7.424, 23.985], [9.944, 9.176, 23.569], [8.354, 7.404, 18.485], [8.472, 9.179, 22.183], [3.218, 5.675, 22.169], [10.384, 2.126, 16.72], [0.7, 2.176, 21.977], [4.539, 0.708, 19.55], [7.12, 0.461, 20.259], [0.692, 5.679, 21.98], [3.224, 2.174, 22.176], [5.986, 3.931, 23.933], [6.048, 2.111, 19.45], [3.546, 0.423, 23.989], [5.761, 9.304, 19.887], [9.75, 0.248, 19.946], [6.602, 1.067, 17.727], [8.911, 0.726, 16.371], [7.36, 0.428, 22.466], [1.854, 7.445, 20.332], [8.471, 5.678, 22.179], [5.985, 7.421, 23.928], [4.464, 4.357, 16.622], [7.357, 3.928, 22.46], [2.828, 7.374, 18.342], [4.692, 2.175, 23.565], [5.136, 3.38, 14.823], [5.946, 2.181, 21.982], [1.761, 5.75, 18.375], [0.736, 7.427, 23.942], [5.946, 9.171, 21.975], [2.108, 3.924, 22.46], [2.109, 0.424, 22.462], [9.661, 8.943, 14.077], [5.412, 5.648, 19.778], [9.616, 5.708, 18.214], [1.996, 8.768, 11.928], [6.91, 7.154, 15.405], [2.741, 1.673, 14.992], [6.986, 2.048, 15.74], [2.891, 7.301, 13.822], [4.321, 5.894, 17.833], [8.916, 3.618, 16.451], [4.48, 1.702, 11.233], [4.474, 3.41, 19.604], [6.997, 7.533, 20.344], [0.475, 9.027, 15.949], [1.732, 3.917, 12.384], [3.486, 2.612, 17.112], [7.074, 5.822, 18.379], [1.668, 9.04, 18.212], [7.136, 9.482, 13.29], [9.62, 5.18, 14.735], [1.172, 0.606, 16.288], [5.381, 5.304, 12.785], [4.951, 3.83, 10.715]]}, "structure_after_r2SCAN": {"cell_angstrom": [10.5, 10.5, 29.0], "elements": "Si O O O O O O Si O Si O O Si O Si Si O O O O O O O Si O Si Si Si O Si O O Si O Si O O O Si Si O O O O O O Si Si O O O O O O Si Si O O O O O Si Si O O O O Si O Si O Si Hf O O Hf O O Hf Hf Hf O O Hf O O Hf O O O O O O Hf Hf O O Hf O O O O O O O O Hf O O Hf O O Hf Hf O O Hf O O O O O O Hf O Hf O O O Hf O O O Hf Hf Hf Hf O O O O O Hf Hf O Th O O Al Th Th O O O Th O O Th Al O O O O Th O O O", "tags": "11101010101011101001100101010110001111101001011000011100110100110100000121111222111222112121221211121112111222122122121122212111121221212121222211111111111111111111111", "positions_angstrom": [[5.931, 4.868, 14.031], [4.433, 9.519, 12.948], [2.602, 7.929, 16.196], [4.388, 4.452, 5.891], [0.709, 6.867, 15.062], [7.135, 4.186, 5.824], [0.784, 2.475, 9.018], [8.097, 5.47, 6.199], [6.807, 2.099, 11.944], [2.338, 1.19, 5.635], [6.485, 1.458, 9.607], [5.652, 2.505, 7.268], [5.762, 7.372, 9.436], [7.292, 6.461, 9.688], [8.33, 8.608, 13.146], [0.326, 8.301, 8.26], [7.838, 7.175, 13.797], [5.387, 7.601, 7.868], [7.51, 8.94, 6.802], [5.39, 0.813, 14.553], [2.962, 5.321, 15.356], [2.685, 3.723, 7.603], [7.8, 0.941, 7.392], [0.208, 1.811, 10.387], [9.202, 10.196, 5.246], [7.615, 2.274, 10.595], [0.176, 9.542, 5.578], [2.363, 6.775, 15.067], [9.549, 5.746, 5.498], [1.986, 9.683, 10.479], [8.672, 8.188, 11.58], [5.148, 8.707, 5.607], [6.307, 1.23, 8.04], [0.181, 9.492, 7.192], [2.896, 8.952, 13.181], [2.917, 2.648, 12.872], [9.362, 8.163, 9.057], [4.737, 6.595, 10.365], [7.397, 4.952, 8.908], [5.132, 10.328, 5.863], [7.431, 4.242, 13.981], [1.743, 5.409, 5.663], [5.978, 4.854, 8.105], [0.41, 4.952, 13.014], [0.517, 6.892, 7.47], [3.425, 2.102, 9.395], [4.377, 5.243, 11.352], [0.481, 6.482, 5.896], [0.49, 7.967, 5.11], [2.345, 2.781, 5.178], [3.814, 0.568, 5.318], [6.673, 8.675, 9.896], [3.461, 10.294, 10.438], [9.07, 1.628, 10.386], [2.765, 4.144, 6.033], [6.256, 7.944, 6.538], [7.75, 3.792, 9.926], [2.806, 5.121, 11.596], [8.501, 5.274, 7.775], [2.228, 10.002, 14.244], [6.557, 0.323, 5.2], [7.849, 10.387, 6.131], [5.668, 9.789, 14.007], [1.519, 8.628, 9.286], [1.267, 0.123, 5.006], [0.634, 2.769, 11.568], [5.297, 0.058, 7.489], [2.272, 2.344, 8.348], [1.971, 1.234, 7.219], [5.749, 4.013, 6.714], [7.004, 6.656, 5.919], [8.166, 8.002, 10.091], [9.873, 2.492, 23.391], [6.972, 9.364, 18.223], [9.661, 4.366, 19.904], [0.405, 6.014, 19.657], [0.985, 2.577, 18.162], [3.476, 4.241, 23.818], [2.033, 7.74, 22.296], [4.624, 5.989, 23.384], [2.878, 2.436, 19.089], [8.3, 7.588, 16.312], [9.596, 9.399, 17.86], [9.872, 5.991, 23.399], [5.873, 5.99, 21.799], [5.915, 0.739, 23.765], [-0.055, 2.494, 19.891], [1.793, 3.915, 20.168], [8.724, 7.743, 23.826], [0.868, 3.174, 15.075], [8.727, 0.748, 23.826], [1.758, 0.955, 20.132], [8.725, 4.24, 23.821], [4.622, 9.487, 23.389], [8.282, 0.454, 18.234], [0.623, 9.485, 21.814], [7.009, 4.142, 20.012], [8.292, 4.513, 18.267], [5.771, 8.726, 15.194], [0.666, 4.243, 23.764], [4.383, 8.212, 19.352], [5.887, 5.906, 15.314], [6.267, 3.78, 17.357], [3.151, 9.488, 22.002], [8.836, 2.481, 18.437], [9.777, 7.792, 19.851], [0.474, 9.473, 19.651], [8.403, 2.493, 22.002], [0.667, 0.742, 23.764], [7.289, 7.742, 22.292], [0.802, 0.301, 10.512], [3.475, 7.74, 23.816], [9.874, 9.491, 23.401], [8.304, 7.725, 18.372], [8.402, 9.494, 22.015], [3.147, 5.99, 22.0], [10.356, 2.376, 16.536], [0.63, 2.49, 21.808], [4.49, 1.014, 19.398], [7.056, 0.787, 20.091], [0.621, 5.994, 21.812], [3.154, 2.489, 22.007], [5.916, 4.246, 23.764], [5.998, 2.441, 19.25], [3.476, 0.738, 23.82], [5.675, 9.652, 19.724], [9.687, 0.563, 19.806], [6.525, 1.339, 17.552], [8.819, 1.024, 16.212], [7.29, 0.743, 22.298], [1.81, 7.753, 20.168], [8.401, 5.993, 22.011], [5.915, 7.736, 23.76], [4.398, 4.577, 16.563], [7.286, 4.243, 22.292], [2.778, 7.657, 18.204], [4.622, 2.49, 23.396], [5.07, 3.617, 14.752], [5.876, 2.496, 21.814], [1.702, 6.034, 18.219], [0.666, 7.742, 23.774], [5.876, 9.486, 21.807], [2.038, 4.239, 22.291], [2.039, 0.739, 22.293], [9.595, 9.171, 13.947], [5.399, 5.979, 19.61], [9.57, 6.035, 18.052], [1.961, 8.846, 11.874], [6.872, 7.398, 15.338], [2.724, 1.795, 14.9], [6.938, 2.295, 15.577], [2.984, 7.429, 13.724], [4.269, 6.18, 17.692], [8.898, 3.899, 16.268], [4.487, 1.732, 11.232], [4.412, 3.74, 19.357], [6.939, 7.824, 20.184], [0.377, 9.19, 15.826], [1.678, 3.957, 12.275], [3.439, 2.795, 16.996], [7.041, 6.133, 18.182], [1.623, 9.319, 18.038], [7.076, 9.67, 13.153], [9.575, 5.366, 14.494], [1.062, 0.805, 16.104], [5.259, 5.52, 12.733], [4.96, 3.878, 10.761]]}, "run_times": ["melt and quench of 2 cells with the learned potential PET-MAD, 64 runs (167 atoms): 3,600 to 5,682 s each on 4 vCPUs (AMD EPYC).", "r²SCAN relaxation, 127 runs (167 atoms): 162 to 1,112 s each on 16 vCPUs (AMD EPYC, Intel Xeon).", "HSE06 single point, 4 runs (167 atoms): 688 to 862 s each on 16 vCPUs (AMD EPYC, Intel Xeon)."]}